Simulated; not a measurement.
{"formula": "Hf3Se2", "space_group": "I4/mmm", "property": "band gap", "method": {"name": "HSE06, without phonons or spin–orbit coupling", "program": "dft", "known_error": "In our tests HSE06 closed several narrow gaps, of up to 0.3 eV, and an optical one of 0.75 eV. A zero can also be false where the real crystal has a lower symmetry."}, "notes": ["The calculation keeps the crystal's symmetry, so it could miss a gap that needs orbitals or charges to order, or atoms to pair."], "structure": {"cell": {"a": 3.542, "c": 16.819}, "sites": [["Hf", "2a", 0, 0, 0], ["Hf", "4e", 0, 0, 0.393], ["Se", "4e", 0, 0, 0.1692]], "relaxed_in": "r²SCAN+rVV10", "starting_structure": "a calculated one from the Alexandria database"}, "values": {"band_gap_eV": 0.0}, "ground_state": {"method": "r²SCAN+rVV10", "program": "dft", "energy_above_hull_meV_per_atom": 39, "band_gap_eV": 0.0, "band_gap_with_spin_orbit_eV": 0.0, "magnetic_order": "none"}, "run_times": {"this_property": ["HSE06 single point with band energies (5 atoms, 144 k-points, bands at 7 k-points): 36 min on 16 vCPUs (AMD EPYC)."]}}